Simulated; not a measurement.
{"formula": "Cs2AgU3S8", "space_group": "Cm", "property": "magnetic ground state among collinear orders", "method": {"name": "r²SCAN+rVV10", "program": "dft", "known_error": "On compounds of Ce, Yb and the actinides in our tests, it told rightly whether a magnet has a net moment or is an antiferromagnet in 29 of 41, and gave moments to 30 of 43 that have no magnetic order. Its competing phases and elements may have used any of our builds. Put on one zero, their energies agreed within 0.13 meV per atom in nine of ten, but about one magnetic run in fifty ended in another state."}, "notes": ["The moments are spins alone, and a site's is that within a sphere whose radius is about 0.4 of its atom's shortest bond.", "A label such as U2 counts that element's sites, in the structure's order.", "The values with spin–orbit coupling rest on a further run, with no atom moved and the spins started along c. All the others leave it out. A small change in an actinide's spin doesn't show that the coupling matters little.", "The polarisation is averaged over about 0.1 eV.", "A partly filled 5f shell has several states in r²SCAN, and a calculation can end in one that is up to 0.1 eV per atom above the lowest, with another gap and another ranking of the magnetic orders. An order of the 5f electrons can distort a crystal far more here than it really does: in our tests it strained a cubic one by 3.5%.", "The moments on uranium are the spins alone, without the orbital moment, which opposes the spin and is usually as large or larger. The real moments on uranium, and their order, may be quite different, or they may vanish.", "r²SCAN+rVV10 can give a metal moments that are too large, or that the real one lacks, and can choose the wrong order."], "caution": "Some of these results are doubtful; see the notes after them.", "values": {"magnetic_order": "ferromagnetic", "kind_of_order_is_decided_in_this_method": false, "net_moment_μB_per_formula_unit": 5.0, "magnetisation_T": 0.13, "site_moments_μB": {"U2": 1.62, "U1": 1.81, "S1": -0.06, "S4": -0.07, "S6": -0.08, "S2": -0.09, "S5": -0.08, "S3": -0.09}, "spin_polarisation_at_fermi_level_percent": 100, "whole_band_gap_of_the_insulating_spin_eV": 1.92, "with_spin_orbit": {"sizes_of_spin_moments_μB": {"U": {"from": 1.48, "to": 1.68}}, "net_spin_moment_μB_per_formula_unit": 4.67}, "without_it_on_the_same_k_points": {"sizes_of_spin_moments_μB": {"U": {"from": 1.64, "to": 1.78}}, "net_spin_moment_μB_per_formula_unit": 5.0}}, "structure": {"cell": {"a": 13.992, "b": 7.87, "c": 8.469, "beta": 105.36}, "sites": [["Cs", "2a", 0, 0, 0], ["Cs", "2a", 0.3381, 0, 0.0135], ["Ag", "2a", 0.4559, 0, 0.5347], ["U", "2a", 0.9188, 0, 0.4933], ["U", "4b", 0.1712, 0.252, 0.5014], ["S", "2a", 0.1165, 0, 0.6782], ["S", "2a", 0.2105, 0, 0.3235], ["S", "2a", 0.6408, 0, 0.6937], ["S", "2a", 0.723, 0, 0.3199], ["S", "4b", 0.3621, 0.2534, 0.6675], ["S", "4b", 0.482, 0.2554, 0.3264]], "relaxed_in": "r²SCAN+rVV10", "starting_structure": "a calculated one from the Alexandria database"}, "ground_state": {"method": "r²SCAN+rVV10", "program": "dft", "energy_above_hull_meV_per_atom": 61}, "notes_on_the_results": {"notes": ["By their coarse meshes of k-points, the list's energies can be several meV off.", "The runs in the list of orders had another structure, spin state or filling of the orbitals than the ground state, so their energies don't measure the coupling of its spins.", "The crystal's relaxation moved far from the starting structure.", "The crystal's relaxation began in space group R3m with 14 atoms in the primitive cell, and didn't keep that symmetry.", "The magnetic order is undecided, since an order that lay near or below parallel spins in rougher runs has no final run on this structure. The values are for the lowest that has one.", "This is the lowest state found from 14 collinear starts. The list's distances and energies, per U, are from rougher runs with fewer k-points, on one structure from earlier in the search, far from the final one. With the two compared states relaxed and with the full k-points, the best other state (spins opposed in 2/3 of the pairs at 3.98 Å, 2/3 at 4.01 Å and 2/3 at 8.81 Å) lies 25 meV per U higher. The list leaves out further states, from +21 up.", "Parallel spins gain 96 meV per U by a distortion that changes the crystal's symmetry, to which an opposed order led. Much of that gain may come from another filling of the f orbitals, and not from the atoms' moves.", "Another order, which lay level with parallel spins in the rougher runs, has no final run on this state's structure. So their lead may be smaller.", "It is a half-metal, with its gap in the minority spin. r²SCAN puts the filled 5f levels of uranium too high and the empty ones too low, which can close a gap, and then makes its magnetic order and spin polarisation unreliable.", "The ground state's bands, in r²SCAN+rVV10, touch or overlap only slightly, and that functional can close a real gap.", "Spin–orbit coupling takes the ground state's density of states at the Fermi level from 0.11 to 0.15 per eV per atom."]}}